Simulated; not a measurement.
{"formula": "Mg5Pt4In", "space_group": "P4/mmm", "property": "Bader charges", "method": {"name": "r²SCAN, with Bader's analysis of the density", "program": "our DFT code", "known_error": "In our tests on over 100 crystals, our DFT code's and VASP's mean charges of an element differed by 0.01 e in the median, and by about 0.3 e at most, in perchlorates, where our DFT code's match a calculation with all the electrons."}, "notes": ["Sites are numbered by element in the order of the structure's list, and are given only where an element's atoms differ by 0.05 e or more.", "A Bader charge is not an oxidation state: in a salt it's usually smaller, and in an alloy it also counts how the atoms share the space.", "Our own script averages the atoms' charges, and gives any maximum of the density on a bond between two like atoms of a non-metal or metalloid to those atoms.", "Electrons between the atoms, as in an electride, count as an atom's unless the density has a maximum there.", "The values leave out spin–orbit coupling."], "caution": "The crystal's structure or ground state is in some doubt; see the notes after the results.", "structure": {"cell": {"a": 3.023, "c": 18.341}, "sites": [["Mg", "1a", 0, 0, 0], ["Mg", "2g", 0, 0, 0.1849], ["Mg", "2g", 0, 0, 0.3695], ["Pt", "2h", 0.5, 0.5, 0.0927], ["Pt", "2h", 0.5, 0.5, 0.2795], ["In", "1d", 0.5, 0.5, 0.5]], "relaxed_in": "r²SCAN", "starting_structure": "a calculated one from the Alexandria database"}, "values": {"mean_charges_e": {"Mg": 1.61, "Pt": -1.76, "In": -0.97}, "charges_of_unlike_sites_e": {"Mg1": 1.63, "Mg2": 1.62, "Mg3": 1.58, "Pt1": -1.65, "Pt2": -1.87}, "mean_basin_volumes_Å3": {"Mg": 5.5, "Pt": 27.1, "In": 31.8}}, "ground_state": {"method": "r²SCAN", "program": "our DFT code", "energy_above_hull_meV_per_atom": 37, "magnetic_order": "none"}, "notes_on_the_results": {"notes": ["The remaining notes are on the crystal's structure and ground state.", "The crystal's relaxation moved far from the starting structure."]}, "run_times": {"this_property": ["Our DFT code, r²SCAN single point with Bader charges (10 atoms, 512 k-points): 23 s on 4 vCPUs (AMD EPYC)."]}}